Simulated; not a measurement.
{"formula": "K3ZnH5", "space_group": "I4/mcm", "property": "band gap", "method": {"name": "HSE06, without phonons or spin–orbit coupling, but for the values that name the coupling", "program": "dft"}, "notes": ["HSE06's band edges were sought on its k-mesh, at points where the ground state's bands lie at or near their edges, and where its own levels pointed to a narrower gap. So a place that symmetry doesn't fix is usually taken from those bands, and is only rough.", "Coordinates of k are in the reciprocal axes of the conventional cell."], "structure": {"cell": {"a": 7.462, "c": 11.124}, "sites": [["K", "4a", 0, 0, 0.25], ["K", "8h", 0.179, 0.679, 0], ["Zn", "4b", 0, 0.5, 0.25], ["H", "4c", 0, 0, 0], ["H", "16l", 0.125, 0.625, 0.3379]], "relaxed_in": "r²SCAN", "starting_structure": "a measured one, of the deuterated compound, from the Crystallography Open Database"}, "values": {"band_gap_eV": 4.81, "gap_type": "indirect", "valence_top_at": "Γ", "conduction_bottom_at": "near k = (0.22, 0, 0)", "least_direct_gap_eV": 4.85, "least_direct_gap_at": "near k = (0.18, 0, 0)", "band_gap_with_spin_orbit_eV": 4.81}, "ground_state": {"method": "r²SCAN", "program": "dft", "energy_above_hull_meV_per_atom": 0, "band_gap_eV": 4.17, "magnetic_order": "none"}, "notes_on_the_results": {"notes": ["At their nearest, the two edges' k-points lie 0.19 Å⁻¹ apart.", "Spin–orbit coupling doesn't change the gap in r²SCAN on this structure, and so is taken not to change HSE06's."], "on_the_method": {"known_error": "In our tests on crystals other than halides to which it gave 4 to 6 eV, HSE06 missed 14 measured band gaps by 0.4 eV on average, nearly always too narrow, and 28 edges of absorption by as much, either way."}}, "run_times": {"this_property": ["HSE06 single point with band energies (18 atoms, 16 k-points, bands at 4 k-points): 12 s on 16 vCPUs (AMD EPYC).", "r²SCAN+SOC single point with band energies (18 atoms, 3×3×3 k-mesh, with a search for the band edges over many further k-points): 17 s on 16 vCPUs (Intel Xeon).", "Together these used 7.7 vCPU-minutes.", "Of these, the runs added for a study of the band edges with spin–orbit coupling (methods run: r²SCAN+SOC) used 4.5 vCPU-minutes.", "A calculation may also rest on runs that weren't added for it."]}}